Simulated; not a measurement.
{"film": "NiSi2", "face": "NiSi₂(111)", "precursor": "Ni(CH2CHCH2)2", "co_reactants": ["SiH2I2"], "about": "A calculated cycle of thermal atomic layer deposition (ALD), in growth on one face of the film itself, so it says nothing of nucleation on another material. Its values are calculated, and use a measurement only where they say so. The precursor and the process may never have been tried, and volatility wasn't calculated. * marks an adsorbed species, (g) a gas and (s) a solid. Formulas show which atoms are joined, and no multiple bonds.", "caveat": "In rev-vdW-DF2's tests of this slab with Cl, CO and an adatom, a finer k-mesh than the energies' moved an energy of adsorption by up to 0.02 eV (2.5%), a wider cell (where the site was the same) by 0.009 eV (1.1%), and more held layers by 0.01 eV (1.2%), where the percentages are of those energies' mean size.", "series": ["Thermal ALD on NiSi₂(111) with SiH2I2, in which the metal's precursor changes", "Thermal ALD on NiSi₂(111) from Ni(CH2CHCH2)2, in which the co-reactant changes", "Thermal ALD from Ni(CH2CHCH2)2 and SiH2I2, in which the film or its face changes"], "conditions": "Ni(CH2CHCH2)2 at 10 Pa for 2 s, then SiH2I2 at 100 Pa for 10 s, each followed by 5 s in vacuum.", "method": {"slab": "The slab was cut from the crystal at rev-vdW-DF2's lattice (a = 5.437 Å), and is 10.9 Å thick, with its lowest 50% of atoms held and Si outermost. In rev-vdW-DF2 it had the lowest surface energy of 18 endings of 9 low-index faces that aren't polar, each in its smallest cell, at chemical potentials midway between those of the film's equilibria with its two neighbouring solids.", "dft": "Plane-wave PAW DFT in our DFT code. Each adsorbed fragment and each step was calculated alone on a slab about 11 to 14 Å wide. Learned potentials proposed poses and paths, and rev-vdW-DF2 gave the structures and the adsorbates' harmonic vibrations. r²SCAN+rVV10, optB88-vdW and RPBE are single points on those. optB88-vdW is close kin to rev-vdW-DF2, so their agreement shows little. RPBE has no dispersion, and can leave a molecule unbound on those structures, which acts as a false barrier to its landing, so its kinetics means little for bulky precursors.", "network": "The steps were listed by rule: the loss of each ligand, the scissions of small fragments, chosen transfers of H and of ligands, and the ways to volatile products. A step outside that list may be faster. A metal complex or silane that any of our cycles doses is taken only in the pose in which it lands, even where a step makes it on the face. Some have a form that is lower by 0.2 to about 2 eV, so such a step can be far too slow. A larger ligand breaks down only by the one or two routes that a rough search with the learned potential PET-MAD found easiest, and takes H in one order. That choice matters: for one Ru precursor, adding other cycles' carbon fragments cut the growth 7 to 600 times, and the precursor's own deposition thousands of times.", "rates": "Harmonic transition-state theory, on the adsorbates' own modes less a saddle's lowest, with those under 50 cm⁻¹ raised to that, and ideal gases with their full entropy. There's no tunnelling, and equivalent paths count once. Diffusion and a molecule's landing in its adsorbed state are assumed to have no barrier. An atom joins or leaves a solid, with no barrier, as a bare adatom. On a flat face a lone one usually lies well above the solid, so the last ligand may leave more easily at a real step or island. A metal atom can also do so with one of the face's O, as at a kink, and in a further run with one halogen. Either can give etching, which may or may not be real. Where DFT's layers of a compound film's own elements, or of Al or Zn, gather into islands, atoms also pass straight between those and the solids, which can speed etching as well as growth, though a step's values are a lone adatom's. Other atoms first have to leave theirs.", "simulation": "Our own mean-field rate equations, with 15 sites a nm² and nothing fitted to measurements, ran from the clean face for up to 100 cycles. Residues can go on building up for thousands, so even a growth that isn't marked as still changing may later fall, or stop. By-products never return, one with a metal, Si or B but no C or H leaves no faster than its vapour pressure in that functional allows (where it isn't also a reactant, and the calculated solids and 100 Pa of O2 can make it up; RPBE's is often many powers of ten above the others', and can give false etching), and the face keeps its structure. In a cycle, residues stay on top and block the face, and a solid that their chemical potentials favour is only noted. The precursor was also run by itself, on the steps that all its cycles on this face share, and once more with its metal's carbides, nitrides, oxides and phosphides free to grow and one atomic layer of the film within reach. Any carbon of its own can also become graphite, with no barrier, in a third such run, and in no other. In those three its own O, and its N except on a nitride, are crowded as its other fragments are. No other solid has a surface of its own, so the model can miss the growth of an oxide that ends a real window. The cycles ended sooner only where they repeated exactly, or were very slow to integrate. Any others are marked as still changing if their deposit varied by over 5% plus 0.005 atoms a nm² in the last 30, unless they swing. A swing's mean can depend on the time steps. The metal and each calculated compound of the film's two elements can grow, with no barrier to nucleation or to mixing, though a bare metal atom reaches a compound only through its pure solid, and one atomic layer of the earlier film can react in each cycle, or in the whole of a reactant's run by itself. Many windows rest on that depth. Si or B that nothing takes up stays adsorbed, so its dose limits itself by assumption. Bare foreign adatoms that are under 1e-20 a site name no solid, unless the face also holds islands of them, or bare carbon chains.", "crowding": "A fragment's binding weakens as in DFT's layers of it, or of one with the same two or more atoms other than H, and steeply beyond the densest, which a small cell can make too sharp for a large ligand. Any other, and NH3, is raised by the layer's spreading pressure times its van der Waals footprint, and if it's volatile by at most its binding. Any attraction in DFT's layers is left out, unless single atoms gather into islands. A gas with a calculated vapour pressure counts as volatile above 1e-4 Pa, a sharp switch that can itself start or stop the growth. Only this cycle's own layers lend their curves, so another cycle on this face may crowd the same fragment differently. A molecule that may lie on top of the layer takes almost no room, so one that evaporates slowly can pile up past a layer. A metal complex's saddle is raised as its reactants are, and any other by the mean of its two sides. There are no hydrogen bonds between unlike species, so NH3 and H2O are hindered too much. In 5678 of our rev-vdW-DF2 calculations of a fragment or a saddle in a layer of another, made after this rule was chosen, the mean rise was 0.52 eV, and 0.80 eV by this rule, whose mean error was 0.50 eV (77% of the rises' mean size). 40% of those layers were of O, CO, Cl or F, and 75% on pure metals. A full layer can jam, since a step's products need their whole size in it, which can give a false lack of growth. Growth can be very sensitive to those sizes: making one residue 7% smaller cut one cycle's a hundredfold, and giving fragments that differ only in H their own sizes, in place of one, moved some onsets by over 200 K, in several functionals alike. The model also assumes that H crowds only H, that bare metal atoms crowd only each other, that a co-reactant's own O, N, halogen, Si, B, Al or Zn species crowd only each other (but for O beside a halide or oxide precursor), and that all the rest crowd each other. In DFT's layers those groups do crowd each other. The assumption stands in for a real layer's defects and for reactions on top of it, so the groups' amounts can add up to more than a real face holds. One further run has a single group. Where a layer was calculated in two cells, and its lone fragment binds more strongly in the wider one than in the narrower, that gain is left out, as is any smaller repulsion."}, "checks_against_measurements": ["This model missed our pass mark against published processes (70% of each outcome right, and temperatures within 50 K, better than guessing their median and 75% in order). So did an earlier version, whose cases guided its changes. It ran at its own doses, on flat faces, and is fitted to no case, but wasn't built blind to any. Growth counted, self-limited or not, at any temperature that the paper tried, unless one foreign solid stayed favoured. The figures are rev-vdW-DF2's. Its new cases are too few for a pass. Of 6 processes that grew the metal, it grew it in 3, but all of those are just old cases with one more dose. In 6 that grew an oxide or a nitride, it grew no metal, but nothing else either. For 7 precursors, its temperatures of decomposition were a mean 219 K from the published ones (42% of the absolute temperature; +162 K with its sign), or 120 K (23%; +40 K) if their carbon can become graphite, against 85 K for guessing their median. Many of the published ones are only upper bounds, and one is disputed. On the old cases, which are no test of the changes, it grew the metal in 19 of the 24 that did (RPBE in 4, and rev-vdW-DF2 in 2 if every adsorbate crowds every other), and wrongly in 3 of the 11 that didn't. It was off by 78 K (16%; +58 K) in 18 lowest reported temperatures of growth, against 47 K for guessing, and by 267 K (50%; +255 K) in 8 of decomposition, or 126 K (24%; +37 K) with graphite, against 86 K. Temperatures outside 50 to 650 °C count as those ends, and without graphite 9 of the 15 precursors didn't decompose below 650 °C. Most of the processes that grew the metal burn the ligands of Ru, Rh or Ir, and none confirms the model's growth from a chloride, or of a silicide or an aluminide.", "Against the tabulated enthalpies of 26 whole reactions of 12 precursors (halides, carbonyls and RuO₄), for each molecule of precursor, the mean absolute error was 1.57 eV (47% of the mean size) in rev-vdW-DF2, 1.59 (47%) in r²SCAN+rVV10, 1.94 (57%) in optB88-vdW and 1.76 (52%) in RPBE. Every one was too far uphill in every method, so the methods' spread doesn't show this error. VASP repeated three of them in all but RPBE, and was a further 0.05 to 0.36 eV uphill (2% to 13% of the error). In rev-vdW-DF2, 93 differences between them of over 0.3 eV (5.1 on average) were 15% off, and 95% had the right sign. So rev-vdW-DF2 missed our pass mark (0.5 eV and 15%). For 3 that burn two precursors' ligands, the mean absolute error was 5.53 eV (8.9% of the mean size) in rev-vdW-DF2, 4.46 (7.1%) in r²SCAN+rVV10, 5.67 (9.1%) in optB88-vdW and 4.88 (7.8%) in RPBE. So rev-vdW-DF2 missed our pass mark (the same).", "Against 15 barriers of small molecules on Ru, Rh, Ir and NiAl, derived from measurements (three are those of functionals that match molecular beams, one of them RPBE), the mean absolute error was 0.41 eV (46% of the mean size) in rev-vdW-DF2, 0.50 (55%) in r²SCAN+rVV10, 0.35 (39%) in optB88-vdW and 0.16 (18%) in RPBE. On average rev-vdW-DF2 put the 7 from the gas 0.56 eV (77%) too low, the 5 splittings on the surface 0.29 eV (31%) too low and the 3 recombinations 0.28 eV (22%) too high. In rev-vdW-DF2, 29 differences between them of over 0.2 eV (0.87 on average) were 58% off, and 86% had the right sign. So rev-vdW-DF2 missed our pass mark (0.2 eV and 25%, with differences under 50% off and 85% right in sign). RPBE met it. Trends between faces are barely tested. No measured case had a halogen, a precursor or a large ligand, or was on Mo or a silicide.", "Against 9 binding energies of H, O and small molecules on Ru, Rh and Ir, derived from measurements, the mean absolute error was 0.33 eV (29% of the mean size) in rev-vdW-DF2, 0.49 (43%) in r²SCAN+rVV10, 0.33 (29%) in optB88-vdW and 0.29 (25%) in RPBE. In rev-vdW-DF2, all of them were too strong. RPBE's error is mostly that of NH₃ and two alkanes, which it binds too weakly or not at all. In rev-vdW-DF2, 7 differences between them of over 0.2 eV (0.61 on average) were 25% off, and 100% had the right sign. So rev-vdW-DF2 missed our pass mark (0.2 eV and 25%, with differences under 50% off and 85% right in sign). Trends between faces are barely tested. No measured case had a halogen, a precursor or a large ligand, or was on Mo or a compound."], "this_network": {"fragments": 59, "steps": {"with a saddle": 77, "with no saddle on their lowest proposed path": 8, "with an estimated top": 1, "dropped, since a fragment of theirs falls apart by itself": 1}, "layers": 12}, "how_steps_are_given": "Each functional's list is the reaction energy and the barrier (electronic, in eV), and log10 of the rate constant per second at 200, 300 and 400 °C. All are for the bare face, and count from reactants that lie apart, so crowding changes them. A rate is the constant times each reactant's coverage, and a landing's is for one site at its dose's pressure. The bonds and the prefactor are rev-vdW-DF2's, and the prefactor goes with the electronic barrier at 300 °C. The lists of fastest steps rank only scissions, chosen transfers and desorption, and not additions or most other reverse steps, which may be faster.", "cycle": {"simulation": "rev-vdW-DF2's at 250 °C", "outcome": "unlimited growth, off the film's composition, with solid C favoured", "its last cycle's balance for each Ni atom, to two figures, without traces but with side reactions, which an endless supply of gas can make huge": "Ni(CH2CHCH2)2(g) → Ni(s) + CH3CHCH2(g) + CH2CCH2(g)", "route": "One closed route along that cycle's net flows, for one unit of Ni. Others run beside it, so its net reaction needn't be the balance. On balance this route takes up no SiH2I2.", "net": {"reaction": "Ni(CH2CHCH2)2(g) → Ni(s) + CH3CHCH2(g) + CH2CCH2(g)", "electronic energy, and free energy at 200, 300 and 400 °C with each gas at 1 bar, in eV": {"rev-vdW-DF2": [0.23, -0.68, -0.86, -1.04], "r²SCAN+rVV10": [0.3, -0.61, -0.79, -0.96], "optB88-vdW": [0.18, -0.73, -0.91, -1.08], "RPBE": [0.12, -0.79, -0.96, -1.14]}, "agreement": "The functionals agree on the sign at 300 °C, where they differ by up to 0.17 eV, or 19% of its mean size.", "by_other_methods": {"about": "Enthalpy at 298 K, partly from measurement. The gases and the solid's free atoms are in each method, in Gaussians, with rev-vdW-DF2's vibrations. The atoms condense by their elements' measured enthalpies of sublimation (CRC Handbook, 2000), and a compound forms from its elements in rev-vdW-DF2. It has no spin–orbit coupling, whose lowering of a heavy atom would put deposition further downhill. No rate or simulation uses it. Against the tabulated enthalpies of 12 reductions of gaseous halides and oxides by H₂, the mean absolute error was 0.46 eV (20% of the mean size) in ωB97M-V, 0.55 (23%) in ωB97M(2) and 0.35 (15%) in CCSD(T). So ωB97M-V missed our pass mark (0.5 eV and 15%). On the 26 reactions by which the slabs' methods were checked, the mean absolute error was 0.72 eV (21% of the mean size) in ωB97M-V, 0.85 (25%) in ωB97M(2) and 0.32 (9.4%) in CCSD(T). On the 3 that burn ligands, the mean absolute error was 1.68 eV (2.7% of the mean size) in ωB97M-V, 1.68 (2.7%) in ωB97M(2) and 0.32 (2.1%) in CCSD(T) (on the 1 that gave a value). No scored case had Rh or Ir. The double hybrid ωB97M(2) can break down on Ni and Co complexes: it gives 4.0 eV for Ni(CO)4 → Ni + 4 CO, over twice CCSD(T)'s 1.9. No scored case had Co.", "enthalpy_at_25_°C_eV": {"CCSD(T)": 0.39, "ωB97M-V": -0.54, "ωB97M(2)": 1.32}}}, "doses": [{"dose": "Ni(CH2CHCH2)2", "sum": "Ni(CH2CHCH2)2(g) → Ni(s) + CH3CHCH2(g) + CH2CCH2(g)", "steps": [{"step": "Ni(CH2CHCH2)2(g) → Ni(CH2CHCH2)2*", "rev-vdW-DF2": [-2.9, 0.0, 3.8, 3.8, 3.8], "r²SCAN+rVV10": [-3.17, 0.0, 3.8, 3.8, 3.8], "optB88-vdW": [-2.99, 0.0, 3.8, 3.8, 3.8], "RPBE": [-1.52, 0.0, 3.8, 3.8, 3.8]}, {"step": "Ni(CH2CHCH2)2* → Ni(CH2CHCH2)* + CH2CHCH2*", "rev-vdW-DF2": [-0.58, 0.17, 11.3, 11.7, 11.9], "r²SCAN+rVV10": [-0.65, 0.15, 11.5, 11.8, 12.1], "optB88-vdW": [-0.49, 0.15, 11.5, 11.8, 12.0], "RPBE": [-0.61, 0.08, 12.3, 12.5, 12.6], "bonds_at_the_saddle": "Ni–C 2.82 Å", "log10_prefactor": 13.1}, {"step": "Ni(CH2CHCH2)* → Ni(CH2CCH2)* + H*", "rev-vdW-DF2": [0.79, 1.73, -3.0, -0.1, 2.0], "r²SCAN+rVV10": [0.78, 1.83, -4.1, -1.0, 1.3], "optB88-vdW": [0.77, 1.74, -3.1, -0.1, 2.0], "RPBE": [0.88, 1.71, -2.7, 0.2, 2.2], "bonds_at_the_saddle": "C–H 2.04 Å", "log10_prefactor": 15.2}, {"step": "Ni(CH2CCH2)* → Ni* + CH2CCH2*", "rev-vdW-DF2": [-0.34, 0.27, 9.9, 10.4, 10.8], "r²SCAN+rVV10": [-0.42, 0.31, 9.5, 10.1, 10.5], "optB88-vdW": [-0.3, 0.21, 10.6, 11.0, 11.3], "RPBE": [-0.29, 0.14, 11.4, 11.6, 11.8], "bonds_at_the_saddle": "Ni–C 2.88 Å", "log10_prefactor": 12.8}, {"step": "CH2CHCH2* + H* → CH3CHCH2*", "rev-vdW-DF2": [-0.15, 0.72, 6.9, 8.2, 9.1], "r²SCAN+rVV10": [-0.06, 0.79, 6.1, 7.6, 8.6], "optB88-vdW": [-0.13, 0.76, 6.4, 7.8, 8.8], "RPBE": [-0.24, 0.59, 8.2, 9.3, 10.0], "bonds_at_the_saddle": "C–H 1.38 Å", "log10_prefactor": 14.5}, {"step": "CH3CHCH2* → CH3CHCH2(g)", "rev-vdW-DF2": [1.07, 1.07, 7.2, 9.0, 10.3], "r²SCAN+rVV10": [1.23, 1.23, 5.4, 7.6, 9.1], "optB88-vdW": [1.1, 1.1, 6.8, 8.7, 10.1], "RPBE": [0.33, 0.33, 13.0, 13.1, 13.1], "log10_prefactor": 18.4}, {"step": "CH2CCH2* → CH2CCH2(g)", "rev-vdW-DF2": [2.04, 2.04, -2.7, 0.9, 3.5], "r²SCAN+rVV10": [2.32, 2.32, -5.7, -1.5, 1.4], "optB88-vdW": [1.99, 1.99, -2.1, 1.4, 3.9], "RPBE": [1.17, 1.17, 6.5, 8.6, 10.0], "log10_prefactor": 18.9}, {"step": "Ni* → Ni(s)", "reaction_energy_eV": {"rev-vdW-DF2": 0.28, "r²SCAN+rVV10": 0.28, "optB88-vdW": 0.23, "RPBE": 0.4}}]}]}, "competing_reactions": {"fastest_steps_of_each_reactant_and_ligand": {"Ni(CH2CHCH2)2*": [{"step": "Ni(CH2CHCH2)2* → Ni(CH2CHCH2)* + CH2CHCH2*", "values": "as above"}, {"step": "Ni(CH2CHCH2)2* + H* → Ni(CH2CHCH2)* + CH3CHCH2*", "note": "Its top is the highest of several saddles.", "rev-vdW-DF2": [-0.73, 0.65, 6.2, 7.5, 8.5], "r²SCAN+rVV10": [-0.71, 0.81, 4.5, 6.2, 7.3], "optB88-vdW": [-0.62, 0.68, 5.9, 7.3, 8.3], "RPBE": [-0.85, 0.54, 7.4, 8.5, 9.3], "bonds_at_the_saddle": "Ni–C 2.75 Å, C–H 1.10 Å", "log10_prefactor": 13.3}, {"step": "Ni(CH2CHCH2)2* → Ni(CH2CHCH2)(CH2CHCH)* + H*", "rev-vdW-DF2": [0.16, 1.34, 0.5, 2.6, 4.2], "r²SCAN+rVV10": [-0.01, 1.38, 0.0, 2.3, 3.9], "optB88-vdW": [0.17, 1.38, 0.1, 2.3, 3.9], "RPBE": [0.18, 1.41, -0.3, 2.0, 3.7], "bonds_at_the_saddle": "C–H 1.62 Å", "log10_prefactor": 14.5}, {"step": "Ni(CH2CHCH2)2* → Ni(CH2CHCH2)2(g)", "rev-vdW-DF2": [2.9, 2.9, -12.0, -6.8, -3.1], "r²SCAN+rVV10": [3.17, 3.17, -14.9, -9.2, -5.2], "optB88-vdW": [2.99, 2.99, -12.9, -7.6, -3.8], "RPBE": [1.52, 1.52, 2.7, 5.3, 7.2], "log10_prefactor": 18.7}], "SiH2I2*": [{"step": "SiH2I2* → SiH2I2(g)", "rev-vdW-DF2": [0.54, 0.54, 11.7, 12.5, 13.0], "r²SCAN+rVV10": [0.54, 0.54, 11.6, 12.5, 13.0], "optB88-vdW": [0.65, 0.65, 10.5, 11.5, 12.2], "RPBE": [-0.25, 0.0, 13.0, 13.1, 13.1], "log10_prefactor": 17.2}, {"step": "SiH2I2* → SiH2I* + I*", "rev-vdW-DF2": [-1.08, 0.24, 10.2, 10.7, 10.9], "r²SCAN+rVV10": [-1.23, 0.31, 9.5, 10.0, 10.4], "optB88-vdW": [-1.07, 0.26, 10.0, 10.4, 10.8], "RPBE": [-0.99, 0.41, 8.4, 9.1, 9.6], "bonds_at_the_saddle": "I–Si 2.54 Å", "log10_prefactor": 12.8}, {"step": "SiH2I2* → SiHI2* + H*", "rev-vdW-DF2": [-0.88, 7.0, 8.0, 8.8], "r²SCAN+rVV10": [-1.07, 0.77, 5.9, 7.1, 8.0], "optB88-vdW": [-0.87, 0.71, 6.5, 7.7, 8.5], "RPBE": [-0.78, 0.76, 6.1, 7.3, 8.2], "bonds_at_the_saddle": "Si–H 1.99 Å", "log10_prefactor": 13.9}], "CH2CHCH2*": [{"step": "CH2CHCH2* → CH2CCH2* + H*", "rev-vdW-DF2": [0.18, 1.29, 1.3, 3.5, 5.0], "r²SCAN+rVV10": [0.05, 1.21, 2.2, 4.2, 5.6], "optB88-vdW": [0.23, 1.4, 0.1, 2.5, 4.2], "RPBE": [0.29, 1.42, 0.0, 2.4, 4.1], "bonds_at_the_saddle": "C–H 1.73 Å", "log10_prefactor": 14.8}, {"step": "CH2CHCH2* → CH2CHCH* + H*", "rev-vdW-DF2": [0.25, 1.54, -0.6, 2.0, 3.8], "r²SCAN+rVV10": [0.1, 1.57, -0.9, 1.8, 3.6], "optB88-vdW": [0.21, 1.61, -1.3, 1.4, 3.4], "RPBE": [0.17, 1.52, -0.4, 2.2, 4.0], "bonds_at_the_saddle": "C–H 1.41 Å", "log10_prefactor": 15.5}, {"step": "CH2CHCH2* → CH2CH* + CH2*", "rev-vdW-DF2": [0.81, 1.84, -5.0, -1.7, 0.7], "r²SCAN+rVV10": [0.8, 1.83, -4.9, -1.6, 0.8], "optB88-vdW": [0.77, 1.86, -5.1, -1.8, 0.6], "RPBE": [0.71, 1.95, -6.0, -2.5, 0.0], "bonds_at_the_saddle": "C–C 2.54 Å", "log10_prefactor": 14.6}]}, "the_precursor_alone": {"about": "One dose and purge of the precursor on the clean face at 400 °C, in rev-vdW-DF2's simulation.", "gases_given_off_less_taken_up_per_nm2": {"CH2CCH2(g)": 820, "Ni(CH2CHCH2)2(g)": -820, "CH3CHCH2(g)": 820, "H2(g)": 0.18, "C2H2(g)": 0.05, "CH3(g)": 0.023, "C2H4(g)": 0.011}, "left_on_each_nm2": {"Ni*": 16}, "one_of_its_routes": "Ni(CH2CHCH2)2(g) → Ni(s) + CH3CHCH2(g) + CH2CCH2(g)", "steps": [{"step": "Ni(CH2CHCH2)2(g) → Ni(CH2CHCH2)2*", "values": "as above"}, {"step": "Ni(CH2CHCH2)2* → Ni(CH2CHCH2)* + CH2CHCH2*", "values": "as above"}, {"step": "Ni(CH2CHCH2)* → Ni(CH2CCH2)* + H*", "values": "as above"}, {"step": "Ni(CH2CCH2)* → Ni* + CH2CCH2*", "values": "as above"}, {"step": "CH2CHCH2* + H* → CH3CHCH2*", "values": "as above"}, {"step": "CH3CHCH2* → CH3CHCH2(g)", "values": "as above"}, {"step": "CH2CCH2* → CH2CCH2(g)", "values": "as above"}, {"step": "Ni* → Ni(s)", "values": "as above"}]}, "by_thermodynamics": {"about": "Each reactant's most favourable overall reaction by itself or with the film, whatever its rate, among the calculated solids and this network's gases, by rev-vdW-DF2's free energy at 300 °C.", "Ni(CH2CHCH2)2": {"reaction": "7 NiSi2(s) + Ni(CH2CHCH2)2(g) → 8 NiSi(s) + 6 SiC(s) + 5 H2(g)", "electronic energy, and free energy at 200, 300 and 400 °C with each gas at 1 bar, in eV": {"rev-vdW-DF2": [-5.51, -8.08, -8.41, -8.75], "r²SCAN+rVV10": [-5.16, -7.73, -8.06, -8.4], "optB88-vdW": [-6.1, -8.66, -8.99, -9.33], "RPBE": [-2.98, -5.55, -5.88, -6.22]}, "agreement": "The functionals agree on the sign at 300 °C, where they differ by up to 3.11 eV, or 40% of its mean size."}, "SiH2I2": {"reaction": "SiH2I2(g) → 1/2 Si(s) + 1/2 SiI4(g) + H2(g)", "electronic energy, and free energy at 200, 300 and 400 °C with each gas at 1 bar, in eV": {"rev-vdW-DF2": [-0.11, -0.29, -0.32, -0.35], "r²SCAN+rVV10": [-0.06, -0.24, -0.27, -0.3], "optB88-vdW": [-0.1, -0.27, -0.3, -0.34], "RPBE": [0.06, -0.11, -0.14, -0.17]}, "agreement": "The functionals agree on the sign at 300 °C, where they differ by up to 0.18 eV, or 70% of its mean size."}}, "decomposition_in_the_gas": {"method": "Single points in Gaussian bases in our DFT code, on PBE0-D3(BJ) structures, for the single steps that a search with the learned potential OrbMol-v2 found likeliest. Saddles have transition-state theory's rates, and bonds that break without one a ceiling, from rejoining at every collision. The rates are for 10 Pa of the vapour in 100 Pa of N2, and are forward ones alone, so less is lost where the products rejoin. Surfaces, chains and routes of several steps aren't counted, and can be far faster. Against 5 measured rates of silanes' and aluminium alkyls' eliminations at high pressure, the rates were off by a mean factor of 18.1 in ωB97M-V, 19.8 in PBE0-D3(BJ) and 86.0 in r²SCAN-D4. As free-energy barriers, in ωB97M-V, 8 differences between them of over 0.2 eV (0.68 on average) were 29% off, and 100% had the right sign. So ωB97M-V missed our pass mark (tenfold, with differences under 50% off and 85% right in sign). No transition metal's rate was checked, nor the slowing at low pressure. These rates aren't in the simulation.", "Ni(CH2CHCH2)2": {"fastest_at_400_°C": "Ni(CH2CHCH2)2 → Ni + CH2CHCH2CH2CHCH2", "doubts": ["Some of these results are doubtful; see the notes after them."], "log10 of a ceiling on the calculated channels' forward rate per second at 200, 300 and 400 °C": {"ωB97M-V": [-9.1, -4.5, -1.2], "PBE0-D3(BJ)": [-11.0, -6.0, -2.5], "r²SCAN-D4": [-18.6, -11.8, -7.0], "ωB97M(2)": [-25.7, -17.7, -12.1], "CCSD(T)": [-18.4, -12.1, -7.7]}, "notes_on_the_results": {"doubts": ["The fastest channel, Ni(CH2CHCH2)2 → Ni + CH2CHCH2CH2CHCH2, needs a change of spin, so its real rate may be lower by many powers of ten.", "ωB97M-V's energy of Ni(CH2CHCH2)2 → Ni + CH2CHCH2CH2CHCH2 is 84 kJ/mol below CCSD(T)'s 334 (both electronic), so the main value is unsure.", "The energy of Ni(CH2CHCH2)2 → Ni + CH2CHCH2CH2CHCH2 by ωB97M(2) lies 66 kJ/mol outside the other functionals' 250 to 357 (all electronic). Either side may be wrong."]}}, "SiH2I2": {"fastest_at_400_°C": "SiH2I2 → SiHI + HI", "log10 of the calculated channels' forward rate per second at 200, 300 and 400 °C": {"ωB97M-V": [-13.2, -8.7, -5.7], "PBE0-D3(BJ)": [-14.2, -9.5, -6.2], "r²SCAN-D4": [-14.1, -9.3, -6.1], "ωB97M(2)": [-13.8, -9.3, -6.1], "CCSD(T)": [-13.5, -9.0, -5.8]}}}}, "simulated_growth": {"about": "Simulated every 25 °C. Growth is the metal's atoms a nm² in the last cycle, and counts from 0.15. It's unlimited, as in chemical vapour deposition, if it's over 30 or if a dose of the precursor by itself still deposits over a quarter as much after 200 to 1,900 s of it, on the shared steps, which lack any traps or routes that this cycle's add. That deposit may then still be changing, by tenfold or more. What one reactant deposits otherwise is named at about that share, and etching is a net loss of the metal. Such rates assume an endless supply of gas. Self-limited growth needn't be saturated, since the cycle may clear the residues that stop a reactant by itself. A window is where growth is self-limited, the metal's share of the deposit is within 9 at.% of the film's, the precursor doesn't go on depositing with its residues, and no foreign solid is named. One is named only if it's favoured at the end of every dose (in unlimited growth, of the precursor's), among the elements and the incomplete set of compounds, nearly all binary, that were calculated. The face also has to hold over one atom a nm² of each of its foreign elements, even if only in whole ligands, so a solid may be favoured within a window too. Of several, the one that gains most for each of its atoms is named, though another may be more stable. Where the cycles swing, and no solid passes that test in all of them, one that passes it in over half of them is named. All four functionals put every checked deposition from a halide, a carbonyl or RuO4 too far uphill, by about half of its enthalpy's mean size, so a lack of growth, or etching, may be false even where they agree.", "doubt": "Any metal from the precursor by itself grows at this compound face's rates, though it would soon cover the face, so such growth may be false. The precursor's carbon has no sink in the model's main runs, so any that stays shuts the face, and limits the growth by assumption. A lack of deposition by the precursor alone, or a window's upper end, is therefore no sign that it's stable. In the other limit, if its carbon can also become graphite with no barrier, which may be too easy, the precursor alone first goes on depositing at 250 °C in rev-vdW-DF2. Only bare C atoms and chains become graphite, so any other fragments can jam the face, and delay that by over 100 K. Growth counts as self-limited at 300 °C in optB88-vdW, though it's unlimited at a lower temperature. Only thresholds tell the two apart, so it may still rise in step with the dose. At 225 °C in RPBE, where no growth is given, Ni starts to deposit within 200 more cycles, though perhaps not as the pure film. A functional was run so long at one temperature at most, so growth may start late at others too. Near or below the simulated amounts of Ni* and CH2CHCH2*, DFT's layers rebuild the face or react, so their saturation is unsure, and a real face may go on reacting.", "rev-vdW-DF2": {"outcomes": {"50 to 125 °C": "no growth of NiSi2", "150 to 225 °C": "no growth of NiSi2, with solid C favoured", "250 to 650 °C": "unlimited growth, off the film's composition, with solid C favoured"}, "°C": [100, 150, 200, 250, 300, 350, 400], "Ni in a cycle": [0.01, 0, 0.021, 0.63, 8.4, 89, 800], "Si in a cycle": [0, 0, 0, 0, 0, 0.0098, 0.054], "Ni from the precursor alone, with no sink for its carbon": [0.013, 0.018, 0.018, 0.42, 8.0, 89, 800], "Ni from the precursor alone, if its residues can form solids, and its carbon graphite, with no barrier": [0.013, 0.018, 0.018, 0.42, 8.0, 89, 800], "still_changing_in_the_last_cycle": "75 to 100 °C", "earlier_cycles_that_did_grow_where_the_last_doesn't,_if_ten_or_more": {"100 °C": 22}, "C left in broken ligands by its first dose": [9.4, 0.98, 3.1, 1.8, 0.13, 0, 0], "at_225_°C_where_the_cycles_give_no_growth": {"left_on_each_nm2": {"Ni*": 16, "NiI*": 4.4, "Ni(CH2CHCH2)*": 3.6}, "most_limiting_step": "Ni(CH2CHCH2)* → Ni(CH2CCH2)* + H*, in the dose and purge of Ni(CH2CHCH2)2. Its barrier on the bare face is 1.73 eV. Made ten times faster both ways, it raises the growth a few cycles later from 0.11 to 0.54, the most of 5 tried that pile up no residue. Over the last 20 of 200 more cycles the mean growth is 0.54 with that haste, and 0.11 without."}}, "r²SCAN+rVV10": {"outcomes": {"50 to 225 °C": "no growth of NiSi2", "250 to 650 °C": "unlimited growth, off the film's composition, with solid C favoured"}, "°C": [100, 150, 200, 250, 300, 350, 400], "Ni in a cycle": [0, 0, 0.04, 0.5, 5.4, 41, 250], "Si in a cycle": [0, 0, 0, 0, 0, 0, 0.011], "Ni from the precursor alone, with no sink for its carbon": [0, 0.006, 0.017, 0.49, 5.0, 40, 250], "Ni from the precursor alone, if its residues can form solids, and its carbon graphite, with no barrier": [0, 0.006, 0.017, 0.49, 5.0, 40, 250], "still_changing_in_the_last_cycle": "50 °C", "earlier_cycles_that_did_grow_where_the_last_doesn't,_if_ten_or_more": {"50 °C": 13, "75 °C": 21, "225 °C": 56}, "C left in broken ligands by its first dose": [11, 9.3, 7.3, 0.61, 0.51, 0.8, 0.36], "at_225_°C_where_the_cycles_give_no_growth": {"left_on_each_nm2": {"Ni*": 16, "NiI*": 4.4, "Ni(CH2CHCH2)*": 3.6}, "most_limiting_step": "CH2CHCH2* → CH2CCH2* + H*, in the dose and purge of Ni(CH2CHCH2)2. Its barrier on the bare face is 1.21 eV. Made ten times faster both ways, it raises the growth a few cycles later from 0.15 to 1.3, the most of 5 tried that pile up no residue. Over the last 20 of 200 more cycles the mean growth is 1.3 with that haste, and 0.15 without."}}, "optB88-vdW": {"outcomes": {"50 to 125 °C": "no growth of NiSi2", "150 to 200 °C": "no growth of NiSi2, with solid C favoured", "225 °C": "self-limited growth, off the film's composition, with solid C favoured", "250 to 275 °C": "unlimited growth, off the film's composition, with solid C favoured", "300 °C": "self-limited growth, off the film's composition", "325 to 650 °C": "unlimited growth, off the film's composition, with solid C favoured"}, "°C": [100, 150, 200, 250, 300, 350, 400], "Ni in a cycle": [0.034, 0, 0.04, 1.1, 8.1, 77, 420], "Si in a cycle": [0, 0, 0, 0, 0, 0.019, 0.12], "Ni from the precursor alone, with no sink for its carbon": [0.021, 0.019, 0.015, 0.63, 0.3, 73, 410], "Ni from the precursor alone, if its residues can form solids, and its carbon graphite, with no barrier": [0.021, 0.019, 0.015, 0.63, 0.3, 74, 420], "still_changing_in_the_last_cycle": "100 °C", "earlier_cycles_that_did_grow_where_the_last_doesn't,_if_ten_or_more": {"125 °C": 35}, "C left in broken ligands by its first dose": [9.4, 9.5, 3.7, 5.2, 6.7, 2.4, 0.13], "at_200_°C_where_the_cycles_give_no_growth": {"left_on_each_nm2": {"Ni*": 16, "NiI*": 4.2, "CH2CHCH*": 2.4, "Ni(CH2CHCH2)*": 2.0}, "most_limiting_step": "Ni(CH2CHCH2)* → Ni(CH2CCH2)* + H*, in the dose and purge of SiH2I2. Its barrier on the bare face is 1.74 eV. Made ten times faster both ways, it raises the growth a few cycles later from 0.041 to 0.12, the most of 5 tried that pile up no residue. Over the last 20 of 200 more cycles the mean growth is 0.1 with that haste, and 0.042 without."}}, "RPBE": {"outcomes": {"50 to 100 °C": "no growth of NiSi2", "125 to 225 °C": "no growth of NiSi2, with solid C favoured", "250 to 325 °C": "unlimited growth, off the film's composition, with solid C favoured", "350 to 650 °C": "unlimited growth, off the film's composition"}, "°C": [100, 150, 200, 250, 300, 350, 400], "Ni in a cycle": [0, 0, 0.039, 2.2, 12, 140, 1200], "Si in a cycle": [0, 0, 0, 0, 0, 0, 0], "Ni from the precursor alone, with no sink for its carbon": [0, 0.023, 0.029, 1.4, 12, 140, 1200], "Ni from the precursor alone, if its residues can form solids, and its carbon graphite, with no barrier": [0, 0.023, 0.029, 1.4, 12, 140, 1200], "still_changing_in_the_last_cycle": "125 to 150 and 200 °C", "earlier_cycles_that_did_grow_where_the_last_doesn't,_if_ten_or_more": {"225 °C": 26}, "C left in broken ligands by its first dose": [9.4, 6.4, 1.7, 4.7, 7.1, 8.9, 0], "at_225_°C_where_the_cycles_give_no_growth": {"left_on_each_nm2": {"Ni*": 8.5, "CH2CHCH*": 2.2, "Ni(CH2CHCH2)*": 0.47}, "Ni in a cycle, as the mean of the last 20 of 200 more": 0.76, "most_limiting_step": "Ni(CH2CHCH2)* → Ni(CH2CCH2)* + H*, in the dose and purge of SiH2I2. Its barrier on the bare face is 1.71 eV. Made ten times faster both ways, it raises the growth a few cycles later from 0.0036 to 1.1, the most of 7 tried that pile up no residue. Over the last 20 of 200 more cycles the mean growth is 2.8 with that haste, and 0.76 without."}}, "rev-vdW-DF2, if every adsorbate crowds every other": {"50 to 175 °C": "no growth of NiSi2", "200 °C": "no growth of NiSi2, with solid C favoured", "225 °C": "self-limited growth, off the film's composition, with solid C favoured", "250 to 275 °C": "self-limited growth, off the film's composition", "300 to 400 °C": "unlimited growth, off the film's composition, with solid C favoured", "425 to 650 °C": "unlimited growth, off the film's composition"}, "rev-vdW-DF2, if a metal atom can join or leave the film with one halogen, as at a kink": {"50 to 125 °C": "no growth of NiSi2", "150 to 225 °C": "no growth of NiSi2, with solid C favoured", "250 to 650 °C": "unlimited growth, off the film's composition, with solid C favoured"}}, "one_simulated_cycle": {"about": "Cycle 100 of rev-vdW-DF2's simulation at 250 °C, on each nm². Only the largest amounts are given.", "doses": [{"dose": "Ni(CH2CHCH2)2", "gases_given_off_less_taken_up": {"Ni(CH2CHCH2)2(g)": -0.63, "CH2CCH2(g)": 0.42, "CH3CHCH2(g)": 0.42}, "left_after_its_purge": {"Ni*": 16, "NiI*": 4.4, "Ni(CH2CHCH2)*": 3.5}, "change_in_solids": {"Ni(s)": 0.21}}, {"dose": "SiH2I2", "gases_given_off_less_taken_up": {"CH3CHCH2(g)": 0.21, "CH2CCH2(g)": 0.21}, "left_after_its_purge": {"Ni*": 16, "NiI*": 4.4, "Ni(CH2CHCH2)*": 3.0}, "change_in_solids": {"Ni(s)": 0.42}}]}, "simulated_window_up_to_400_°C": {"rev-vdW-DF2": "none", "r²SCAN+rVV10": "none", "optB88-vdW": "none", "RPBE": "none", "agreement": "No functional has one.", "rev-vdW-DF2, if every adsorbate crowds every other": "none", "rev-vdW-DF2, if a metal atom can join or leave the film with one halogen, as at a kink": "none", "self-limited growth, without the window's other conditions": {"rev-vdW-DF2": "none", "r²SCAN+rVV10": "none", "optB88-vdW": "225 and 300 °C", "RPBE": "none"}}}